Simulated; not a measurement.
{"formula": "Zr3NiPd3As4", "space_group": "Pm", "property": "band gap", "method": {"name": "HSE06, without phonons or spin–orbit coupling", "program": "dft", "known_error": "In our tests HSE06 closed several narrow gaps, of up to 0.3 eV, and an optical one of 0.75 eV. A zero can also be false where the real crystal has a lower symmetry."}, "values": {"band_gap_eV": 0.0}, "structure": {"cell": {"a": 6.625, "b": 3.903, "c": 7.525, "beta": 90.45}, "sites": [["Zr", "1a", 0, 0, 0], ["Zr", "1a", 0.4889, 0, 0.8611], ["Zr", "1b", 0.5585, 0.5, 0.4804], ["Ni", "1a", 0.4026, 0, 0.2297], ["Pd", "1a", 0.8914, 0, 0.6127], ["Pd", "1b", 0.1856, 0.5, 0.7389], ["Pd", "1b", 0.6576, 0.5, 0.1131], ["As", "1a", 0.2785, 0, 0.532], ["As", "1a", 0.7909, 0, 0.2973], ["As", "1b", 0.2706, 0.5, 0.0825], ["As", "1b", 0.7802, 0.5, 0.7991]], "relaxed_in": "r²SCAN", "starting_structure": "a calculated one from the Open Quantum Materials Database"}, "ground_state": {"method": "r²SCAN", "program": "dft", "energy_above_hull_meV_per_atom": 19, "band_gap_eV": 0.0, "magnetic_order": "none"}, "notes_on_the_results": {"notes": ["The valence and conduction bands overlap, by at least 0.39 eV."]}, "run_times": {"this_property": ["HSE06 single point with band energies (11 atoms, 72 k-points, bands at 13 k-points): 5.9 min on 16 vCPUs (AMD EPYC)."]}}